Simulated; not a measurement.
{"formula": "Hf2ON2", "space_group": "I4/mmm", "property": "point defect", "of": {"defect": "N vacancy"}, "method": {"name": "DD-RSH-CAM supercell at one k-point, with the atoms held where r²SCAN left them after a search in PBEsol, and corrected for its size", "program": "VASP 6.6.1, with our DFT code for the band gap and the permittivities, and pydefect 0.10.1 for the correction", "known_error": "Seven anion vacancies' levels were 0.2 eV from measured ones on average."}, "notes": ["Charges from +3 to +1 were calculated, in a supercell of 60 atoms whose images lie 10.9 Å apart. There, at one mean-value k-point, away from Γ, VASP relaxed five defect structures with PBEsol, and then, with r²SCAN, the best at each charge that the defect held. A relaxation stops, often at its first step in the second functional, once it is predicted to gain under 4 meV more in the first or 8 meV in the second, and that gain is counted. One that runs out of steps may have up to 50 meV left. The size correction (after Kumagai and Oba) uses a static permittivity of 6.4 to 15.0 by axis.", "VASP then ran DD-RSH-CAM on three of the defect's structures and on the perfect cell, with the atoms held. Those are the states that were stable in r²SCAN or might become so, and the hybrid hasn't tested any other charge. The valence-band top is the perfect cell's highest level, moved by r²SCAN's step from its k-point to the true top, and the gap of 3.9 eV is DD-RSH-CAM's by our DFT code. These values leave out spin–orbit coupling, which hardly changes the ground state's gap. DD-RSH-CAM's share of exact exchange falls from 100% at short range to 20% at long range, which is the inverse of the crystal's electronic permittivity, and is half way between at 0.4 Å. Where a band edge is made of d levels whose shell isn't full, DD-RSH-CAM's gap can be far too wide: by 1 to 3 eV in the monoxides from MnO to NiO (Liu et al., 2020, J. Phys.: Condens. Matter 32, 015502). In our tests it is 0.7 eV too wide in TiO₂, whose shell is empty, and in LiCoO₂, whose cobalt has no moment, it is 6.5 eV where HSE06 gives 4.2.", "A shallow level's depth isn't the hybrid's own, since the model takes its mass and permittivity from the study in r²SCAN.", "The remaining notes are on the crystal's structure and ground state.", "The gap in r²SCAN is typically 20 to 30% too narrow, by our tests."], "caution": "Some of these results are doubtful; see the notes after them.", "values": {"host_band_gap_eV": 3.86, "stable_charges": [3, 2, 1, 0], "further_charges_may_be_stable": true, "transition_levels": [{"charges": "+3/+2", "above_valence_band_eV": 1.13, "below_conduction_band_eV": 2.73}, {"charges": "+2/+1", "above_valence_band_eV": 1.7, "below_conduction_band_eV": 2.16}, {"charges": "+1/0", "above_valence_band_eV": 3.82, "below_conduction_band_eV": 0.04, "kind": "shallow donor"}]}, "structure": {"cell": {"a": 3.991, "c": 10.852}, "sites": [["Hf", "4e", 0, 0, 0.179], ["O", "2a", 0, 0, 0], ["N", "4d", 0, 0.5, 0.25]], "relaxed_in": "r²SCAN", "starting_structure": "a calculated one from the Open Quantum Materials Database"}, "ground_state": {"method": "r²SCAN", "program": "our DFT code", "energy_above_hull_meV_per_atom": 46, "magnetic_order": "none"}, "notes_on_the_results": {"notes": ["As the Fermi level rises through the gap, the defect's charge goes from +3 to +2, then +1, then 0. (+3/+2) lies 1.13 eV above the valence-band top and 2.73 eV below the conduction-band bottom. (+2/+1) lies 1.70 eV above the valence-band top and 2.16 eV below the conduction-band bottom. (+1/0) is shallow: no supercell had that charge, and a hydrogen-like model with a calculated band mass of 0.36 free-electron masses binds it by roughly 0.038 eV. No negative state was found to be stable in the gap.", "Counting from the valence-band top, the study from r²SCAN's energies, in HSE06's gap of 3.0 eV, has (+3/+2) at 0.52 eV; (+2/+1) at 1.15 eV; (+1/0) shallow, about 0.038 eV from the conduction-band bottom by a hydrogen-like model. That puts (+3/+2) 2.51 eV and (+2/+1) 1.88 eV below HSE06's conduction-band bottom.", "At a charge of +3, its 4 nearest Hf (at first 2.14 Å away) move about 0.25 Å outwards. At a charge of +2, with one unpaired electron and 63% of the atoms' spin on four Hf, its 4 nearest Hf (at first 2.14 Å away) move about 0.15 Å outwards. At a charge of +1, its 4 nearest Hf (at first 2.14 Å away) move about 0.05 Å outwards.", "No run was made at a charge of 0, so a deeper state there isn't ruled out. No run was made at a negative charge, since the search stops where PBEsol shows no level of the defect's own for more electrons, so such a state isn't ruled out. No search was made for a distortion that traps its electron on the host's atoms, and one so light is taken to stay free.", "The remaining notes are on the crystal's structure and ground state.", "The crystal's relaxation began in space group C2/m with 5 atoms in the primitive cell, and ended within 0.03 Å of the higher symmetry of space group I4/mmm.", "The crystal lies 46 meV per atom above another structure of this formula, one from the Materials Project in space group P1."]}, "run_times": {"this_property": ["Our DFT code, r²SCAN DFPT permittivity and Born charges with their ground state (5 atoms, 192 k-points, 768-point k-mesh for the field's response in a reduced basis, 2,160-point k-mesh for the sum of the electric susceptibility): 5.5 min on 4 vCPUs (AMD EPYC).", "Our DFT code, RPA@r²SCAN dielectric matrix at one q-point with its ground state (5 atoms, 9 k-points, 776 empty bands, 150 eV screening cutoff): 9 s on 4 vCPUs (AMD EPYC).", "Our DFT code, DD-RSH-CAM single point (5 atoms, 128 k-points): 24 s on 16 vCPUs (AMD EPYC).", "Our DFT code, DD-RSH-CAM's screened stand-in single point with band energies (5 atoms, 128 k-points, bands at 5 k-points): 48 s on 16 vCPUs (AMD EPYC).", "Our DFT code, r²SCAN single point, 2 runs (5 atoms): 4 s (128 k-points) and 6 s (512 k-points) on 4 vCPUs (AMD EPYC).", "Our DFT code, HSE06 single point with band energies (5 atoms, 128 k-points, bands at 5 k-points): 42 s on 16 vCPUs (AMD EPYC).", "Our DFT code, r²SCAN single point with band energies (5 atoms, 243 k-points, bands at 4 k-points): 5 s on 4 vCPUs (AMD EPYC).", "Our DFT code, r²SCAN DFPT Γ-point phonons, permittivity and Born charges with their ground state (5 atoms, 192 k-points, 768-point k-mesh for the field's response in a reduced basis, 2,160-point k-mesh for the sum of the electric susceptibility): 2.3 min on 16 vCPUs (AMD EPYC).", "pydefect, finite-size charge corrections, 11 runs: 2 to 3 s each on 4 vCPUs, summing to 23 s.", "Its runs, timed or not, include those on the perfect crystal, and the semilocal search for the defect's structures."]}}